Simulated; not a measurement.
{"formula": "Ba2PdCuBi2", "space_group": "P-6m2", "property": "optical response and colour of a metal", "method": {"name": "r²SCAN+rVV10", "program": "dft", "known_error": "In our tests on 21 metals, its reflectance near 633 nm missed the measured one by 4 percentage points in the median, but by 19 to 28 in copper, TiN and AuAl₂, and in an earlier test by 38 in VN."}, "notes": ["The spectrum is that of independent particles, without local fields or spin–orbit coupling. The free electrons' damping isn't calculated, but taken as 0.1 eV. The transitions between bands are smeared by 0.1 eV, and their lifetimes, which would smooth peaks and dips, are left out.", "A reflectance is a flat surface's at normal incidence, and the colour is that of its mirror reflection in daylight. They and ε are means over polarisations. The film is free-standing and has that mean ε, and the sunlight is AM1.5G. The sphere is far smaller than the wavelength, and a value for a range is a mean over photon energy. The dip is the lowest clear local minimum from 390 to 750 nm, and its place is only rough.", "The lowest plasmon is taken as the first energy at which ε₁ rises through zero with an ε₂ under 2, or under 5 if that zero is sharp. The strongest peak of energy loss can lie far higher. Over 8 eV ε₁ often grazes zero, so the plasmon can be many eV wide, and another zero could have counted. Its energy hasn't been tested against measurement."], "structure": {"cell": {"a": 4.685, "c": 9.732}, "sites": [["Ba", "2g", 0, 0, 0.2456], ["Pd", "1c", "1/3", "2/3", 0], ["Cu", "1f", "2/3", "1/3", 0.5], ["Bi", "1d", "1/3", "2/3", 0.5], ["Bi", "1e", "2/3", "1/3", 0]], "relaxed_in": "r²SCAN+rVV10", "starting_structure": "a calculated one from the Open Quantum Materials Database"}, "values": {"unscreened_plasma_energy_of_free_electrons_eV": 3.01, "least_unscreened_plasma_energy_over_polarisations_eV": 0.25, "polarisation_of_plasmon_and_onset": "across c", "lowest_plasmon_eV": 10.25, "interband_onset_eV": null, "reflectance_percent": {"450 nm": 30, "550 nm": 43, "633 nm": 40, "650 nm": 40}, "permittivity_at_633_nm": {"ε1": 6.2, "ε2": 11}, "dip_in_reflectance": {"wavelength_nm": 430, "reflectance_percent": 28}, "interband_ε2": {"0.5 eV": 8.4, "0.75 eV": 8.7, "1 eV": 17, "1.25 eV": 7.7, "1.5 eV": 8.8, "2 eV": 11, "3 eV": 7.2, "5 eV": 5.7}, "colour_CIELAB": {"L*": 71, "a*": -9, "b*": 12, "C*": 15}, "sunlight_absorbed_by_an_opaque_piece_percent": 58, "daylight_through_a_10_nm_film_percent": 36, "width_of_hyperbolic_range_eV": 0.29, "absorption_of_a_small_sphere_in_water_um2_per_um3": {"400 to 700 nm": 19, "700 to 1350 nm": 7.3}, "mean_interband_ε2_from_800_to_2500_nm": 10}, "ground_state": {"method": "r²SCAN+rVV10", "program": "dft", "energy_above_hull_meV_per_atom": 44, "magnetic_order": "none"}, "notes_on_the_results": {"notes": ["The free electrons' plasma energy is 3.01 eV (3.7 across c and 0.2 along c). The plasmon is given for light polarised across c, where the crystal conducts best. That polarisation's ε₁ first rises through zero at 0.79 eV, but with an ε₂ of 16 that is too damped to count as a plasmon. The lowest zero that is sharp, or has little loss, is the plasmon at 10.25 eV.", "Up to 8 eV, the mean ε₂ of the transitions between bands has local peaks of 17 at 1.0 eV, 13 at 2.3 eV and 10 at 3.6 eV. For light polarised across c, the ε₂ of the transitions between bands is already over 1 at 0.3 eV, the lowest energy that is looked at, so no onset is given. A clear window, in which it stays under 1 just above the plasmon, is looked for only where the plasmon lies under 5 eV.", "At 633 nm, depending on the polarisation, it reflects 43% across c and 35% along c, a contrast of 8 points.", "Between 0.5 and 5 eV, a small sphere of it in water absorbs with its most prominent peak at 2.64 eV, where its cross-section for each volume is 32 μm² per μm³ and ε is −1.0 + 6.3i for the polarisation that absorbs most. By 5 eV that cross-section has risen further, to 64. The sphere's plasmon needs ε₁ near −3.5 and a small ε₂.", "From 0.3 eV, the lowest energy that is looked at, to 0.59 eV the crystal is hyperbolic: ε₁ is negative for one polarisation and positive for another, and in both larger in size than ε₂. The loss matters least at 0.30 eV, where ε is −110 + 57i across c and 11 + 0.31i along c. Its upper end is set by the negative ε₁, and just beyond it ε is −17 + 18i across c.", "The remaining notes are on the crystal's structure and ground state.", "Spin–orbit coupling takes the ground state's density of states at the Fermi level from 0.25 to 0.33 per eV per atom."]}, "run_times": {"this_property": ["r²SCAN+rVV10 single point with independent-particle optics (6 atoms, 405 k-points, 110 bands, k·p interpolation between the k-points): 76 s on 4 vCPUs (AMD EPYC)."]}}